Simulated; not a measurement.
{"formula": "W3MoS8", "space_group": "P-6m2", "property": "phonon spectrum", "method": {"name": "harmonic phonons by finite displacements in r²SCAN+rVV10", "program": "The DFT code for the forces and phonopy 4.13 for the interpolation, with our own scripts for the force constants and sums", "known_error": "In our tests of r²SCAN on insulators without moments, the highest optical frequency at Γ, without any longitudinal shift, was typically 1.3% from the measured one (91 crystals) and the entropy at 298 K 1.2% (62), with nine in ten within about 6 and 4%, but one soft polar mode was 30% too low."}, "notes": ["The force constants are from frozen waves at 8 distinct wavevectors, on a superlattice that is at least 12 Å across.", "The LO–TO splitting is from Born charges and ε∞ found by perturbation theory with r²SCAN.", "The sums over the modes are given whether or not the crystal survives to each temperature, and leave out anharmonicity and thermal expansion.", "An instability between the calculated wavevectors could be missed, as could a weak one to a uniform strain.", "The Debye temperature is that of a Debye spectrum with the same mean frequency, and can lie far from the usual one, which rests on the sound waves.", "The dispersion's lines are in the reciprocal axes of the conventional cell, and run from Γ up to the wave that doubles the primitive cell. A point with * is interpolated, which is least sure for the lowest branches, and can make a real mode imaginary. At ζ = 0 the longitudinal modes have their shift for that direction.", "The values leave out spin–orbit coupling."], "caution": "Some of these results are doubtful; see the notes after them.", "values": {"has_imaginary_modes": null, "highest_frequency_cm-1": 473, "optical_frequencies_at_gamma_cm-1": [18, 18, 19, 19, 27, 27, 31, 34, 47, 286, 286, 296, 296, 297, 297, 298, 298, 356, 356, 356, 356, 356, 356, 384, 384, 412, 422, 423, 426, 439, 440, 442, 473], "frequencies_at_zone_boundary_cm-1": {"A": [9, 9, 10, 10, 17, 18, 23, 23, 26, 26, 40, 46, 286, 286, 296, 296, 297, 297, 298, 298, 356, 356, 356, 356, 356, 356, 384, 384, 412, 422, 424, 426, 439, 440, 442, 473], "M": [132, 133, 133, 145, 147, 149, 160, 176, 177, 178, 180, 237, 309, 324, 325, 326, 335, 342, 343, 344, 346, 348, 352, 363, 366, 375, 375, 376, 376, 377, 377, 389, 410, 410, 410, 411], "L": [132, 133, 133, 145, 147, 149, 160, 176, 177, 178, 180, 237, 309, 324, 325, 326, 335, 342, 343, 344, 346, 349, 351, 363, 366, 375, 375, 376, 376, 377, 377, 389, 410, 410, 410, 411]}, "dispersion_cm-1": {"(ζ, 0, 0)": {"ζ = 0": [0, 0, 0, 18, 18, 19, 19, 27, 27, 31, 34, 47, 286, 286, 296, 296, 297, 297, 298, 298, 356, 356, 356, 356, 356, 356, 384, 385, 412, 422, 423, 426, 439, 440, 442, 473], "ζ = 1/4": [82, 83, 84, 98, 98, 99, 100, 116, 144, 145, 145, 182, 299, 311, 312, 313, 328, 339, 339, 340, 349, 350, 350, 359, 359, 360, 363, 377, 396, 397, 399, 413, 415, 416, 418, 426], "ζ = 1/2": [132, 133, 133, 145, 147, 149, 160, 176, 177, 178, 180, 237, 309, 324, 325, 326, 335, 342, 343, 344, 346, 348, 352, 363, 366, 375, 375, 376, 376, 377, 377, 389, 410, 410, 410, 411]}, "(ζ, ζ, 0)": {"ζ = 0": [0, 0, 0, 18, 18, 19, 19, 27, 27, 31, 34, 47, 286, 286, 296, 296, 297, 297, 298, 298, 356, 356, 356, 356, 356, 356, 384, 385, 412, 422, 423, 426, 439, 440, 442, 473], "ζ = 1/3*": [147, 147, 147, 154, 154, 154, 186, 186, 187, 189, 190, 241, 323, 337, 338, 338, 344, 345, 357, 357, 357, 357, 358, 358, 361, 361, 363, 363, 364, 365, 370, 380, 397, 397, 398, 398], "ζ = 1/2": [132, 133, 133, 145, 147, 149, 160, 176, 177, 178, 180, 237, 309, 324, 325, 326, 335, 342, 343, 344, 346, 348, 352, 363, 366, 375, 375, 376, 376, 377, 377, 389, 410, 410, 410, 411]}, "(0, 0, ζ)": {"ζ = 0": [0, 0, 0, 18, 18, 19, 19, 27, 27, 31, 34, 47, 286, 286, 296, 296, 297, 297, 298, 298, 356, 356, 356, 356, 356, 356, 384, 385, 412, 422, 423, 426, 439, 440, 442, 473], "ζ = 1/4*": [5, 5, 9, 14, 14, 22, 22, 25, 27, 27, 38, 46, 286, 286, 296, 296, 297, 297, 298, 298, 356, 356, 356, 356, 356, 356, 384, 384, 412, 422, 424, 426, 439, 440, 442, 473], "ζ = 1/2": [9, 9, 10, 10, 17, 18, 23, 23, 26, 26, 40, 46, 286, 286, 296, 296, 297, 297, 298, 298, 356, 356, 356, 356, 356, 356, 384, 384, 412, 422, 424, 426, 439, 440, 442, 473]}}, "density_of_states": {"bin_width_cm-1": 25, "percent_of_modes": [0, 1, 2, 3, 4, 11, 7, 4, 1, 1, 0, 1, 7, 14, 24, 6, 12, 1, 0]}, "mean_frequency_cm-1": 288, "mean_frequency_by_element_cm-1": {"W": 177, "Mo": 247, "S": 334}, "debye_temperature_of_the_mean_frequency_K": 552, "widest_gap_cm-1": 45, "branch_groups": [{"branches": 12, "range_cm-1": [0, 241], "kinetic_energy_percent": {"W": 61, "S": 24, "Mo": 16}}, {"branches": 24, "range_cm-1": [286, 473], "kinetic_energy_percent": {"S": 88}}], "zero_point_energy_meV_per_atom": 53.5, "vibrational_free_energy_meV_per_atom": {"50 K": 53, "100 K": 52, "200 K": 42, "298 K": 23, "600 K": -72, "1000 K": -257}, "vibrational_entropy_J_per_K_mol_atoms": {"50 K": 1.4, "100 K": 5.2, "200 K": 14.2, "298 K": 21.9, "600 K": 37.7, "1000 K": 50.1}, "isochoric_heat_capacity_J_per_K_mol_atoms": {"50 K": 3.0, "100 K": 8.6, "200 K": 17.3, "298 K": 20.9, "600 K": 23.8, "1000 K": 24.5}, "isochoric_specific_heat_at_298_K_J_per_g_K": 0.278, "mean_on_site_force_constant_N_per_m": {"W": 447, "Mo": 423, "S": 224}, "rms_displacement_along_one_axis_at_298_K_Å": null, "rms_displacement_along_one_axis_at_0_K_Å": null, "rms_displacement_by_axis_at_298_K_Å": null}, "structure": {"cell": {"a": 3.171, "c": 24.954}, "sites": [["W", "1a", 0, 0, 0], ["W", "2h", "1/3", "2/3", 0.2503], ["Mo", "1b", 0, 0, 0.5], ["S", "2g", 0, 0, 0.1876], ["S", "2g", 0, 0, 0.3129], ["S", "2h", "1/3", "2/3", 0.0626], ["S", "2h", "1/3", "2/3", 0.4376]], "relaxed_in": "r²SCAN+rVV10", "starting_structure": "a calculated one from the Alexandria database"}, "ground_state": {"method": "r²SCAN+rVV10", "program": "dft", "energy_above_hull_meV_per_atom": 0, "magnetic_order": "none"}, "notes_on_the_results": {"notes": ["The optical frequencies at Γ are without the shift of the longitudinal modes, which takes none above the highest.", "The zone's boundary is listed only where a wave doubles the cell. The softest mode there has 74% of its kinetic energy on W and 26% on S, and moves the atoms mostly perpendicular to c.", "A mode at Γ or on the zone's boundary is too soft, beside the calculation's noise, to be sure of its frequency or that it's real, so the displacements are unsettled and may be far off, and the sums at 50 to 200 K are less sure than the rest.", "The remaining notes are on the crystal's structure and ground state.", "The crystal's relaxation began in space group P3m1 with 12 atoms in the primitive cell, and ended within 0.03 Å of the higher symmetry of space group P-6m2.", "At its size, the gap in r²SCAN+rVV10 is typically 20 to 40% too narrow, by our tests, and can be under half the real one."]}, "run_times": {"this_property": ["r²SCAN+rVV10 single point (12 atoms, 384 k-points): 31 s on 4 vCPUs (AMD EPYC).", "r²SCAN+rVV10 single point, 87 runs: from 18 s (12 atoms, 384 k-points) to 3.3 min (48 atoms, 96 k-points) on 16 vCPUs, summing to 1.9 h.", "r²SCAN DFPT permittivity and Born charges with their ground state (12 atoms, 162 k-points, further k-points of its own for the field's response): 23 s on 16 vCPUs (AMD EPYC).", "phonopy, phonon spectrum and thermal properties from given force constants (12 atoms): 4 s on 4 vCPUs (Intel Xeon).", "phonopy, phonon density of states from given force constants (12 atoms): 3 s on 4 vCPUs (AMD EPYC).", "phonopy, phonon dispersion from given force constants (12 atoms): 2 s on 4 vCPUs (AMD EPYC).", "Together these used 31 vCPU-hours."]}}